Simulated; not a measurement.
{"formula": "SrH2Cl2", "space_group": "C2/m", "property": "refractive index and optical absorption", "method": {"name": "r²SCAN+rVV10 by independent particles, moved to HSE06's gap, without excitons, local fields, phonons or spin–orbit coupling", "program": "dft", "known_error": "In our tests on 54 crystals with direct gaps over 1.2 eV, it missed the refractive index measured below the gap by 3% on average, while Abbe numbers were about a quarter too high, and absorption near the edge was often only half the measured."}, "notes": ["Local fields would lower the index and the absorption most for light polarised perpendicular to its layers. In our tests on four layered semiconductors, that index less the one within the layers was 0.2 to 0.6 too high, so a large birefringence may be half the real one, and a small one many times too small or of the wrong sign.", "The onsets rest on HSE06's gap, which is too narrow in such halides, and leave out excitons, which lower a real edge and so take back part of that error. In our tests on five, that gap lay from 1.5 eV under the measured edge of absorption to 0.3 above it.", "Coordinates of k are in the reciprocal axes of the conventional cell.", "The remaining notes are on the crystal's structure and ground state.", "The gap in r²SCAN+rVV10 is typically 20 to 30% too narrow, by our tests."], "values": {"refractive_index_at_long_wavelengths": 1.56, "electronic_permittivity": 2.45, "refractive_index_at_589_nm": 1.58, "refractive_index_at_589_nm_by_polarisation": {"nearly perpendicular to the ab plane": 1.54, "along b": 1.59, "at 5° from a": 1.61}, "birefringence_at_long_wavelengths": 0.063, "birefringence_at_589_nm": 0.066, "abbe_number": 49, "onset_of_direct_absorption_at_1_per_μm_eV": 7.52, "onset_above_band_gap_eV": 0.14, "onset_of_direct_absorption_at_10_per_μm_eV": 7.68, "direct_absorption_at_589_nm_per_μm": 0, "efficiency_of_an_ideal_solar_cell_0.5_μm_thick_by_direct_absorption_percent": 0.0}, "structure": {"cell": {"a": 7.724, "b": 4.424, "c": 7.252, "beta": 109.02}, "sites": [["Sr", "2a", 0, 0, 0], ["H", "4i", 0.4537, 0, 0.5052], ["Cl", "4i", 0.2713, 0, 0.8003]], "relaxed_in": "r²SCAN+rVV10", "starting_structure": "a calculated one from the Alexandria database"}, "ground_state": {"method": "r²SCAN+rVV10", "program": "dft", "energy_above_hull_meV_per_atom": 75, "magnetic_order": "none"}, "notes_on_the_results": {"notes": ["Every transition is moved up by 0.80 eV, which makes the least direct gap 7.39 eV, as in HSE06. That is also its band gap.", "The transition across r²SCAN+rVV10's least direct gap, at the zone-boundary point k = (0, 0, 0.5), is weak: its Kane energy 2|p|²/m is 0.58 eV, as a mean over polarisations. The first transition at that point whose mean Kane energy is 1 eV or more lies 0.34 eV higher.", "Some polarisation reaches 1 per μm at 7.43 eV, and at 7.56 eV all of them do, a spread of 0.13 eV. The first polarisation lies nearly perpendicular to the ab plane and the last nearly perpendicular to the bc plane, 85° apart.", "Up to 14 eV, the mean ε₂, smoothed by 0.1 eV, has peaks of 3.6 at 8.1 eV, 3.9 at 9.3 eV, 3.8 at 10.6 eV and 2.7 at 12.5 eV."]}, "run_times": {"this_property": ["HSE06 single point with band energies (5 atoms, 60 k-points, bands at 6 k-points): 13 s on 16 vCPUs (Intel Xeon).", "r²SCAN+rVV10 single point with independent-particle optics (5 atoms, 160 k-points, 40-point k-mesh for the optics, 44 bands, k·p interpolation between the k-points): 38 s on 4 vCPUs (Intel Xeon).", "r²SCAN+rVV10 single point with independent-particle optics (5 atoms, 160 k-points, 1 k-point for the optics, 21 empty bands): 19 s on 4 vCPUs (Intel Xeon).", "Together these used 7.3 vCPU-minutes."]}}